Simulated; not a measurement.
{"formula": "Tl2SrNpF8", "space_group": "Pmmm", "property": "electric field gradients and quadrupole couplings", "method": {"name": "r²SCAN+U (U = 1 eV on Np)", "program": "dft", "known_error": "In our tests on 74 crystals, none a known magnet or with a U, 83 quadrupole couplings lay typically 10% from the measured ones, but small ones can be far off, and in four salts with nearly degenerate d orbitals Fe's Mössbauer splittings were mostly 1.6 to 3 times too large."}, "notes": ["The gradients are for atoms at rest. Vzz is the tensor's principal value of largest size. A coupling is the size of eQVzz/h, for the isotope's tabulated quadrupole moment Q (Stone, IAEA, INDC(NDS)-0833, 2021). A site's number counts its element's sites in the structure's order.", "Spin–orbit coupling is left out, which can move the gradients at and beside Tl and Np. In our tests it moved some heavy elements' by next to nothing, and Bi's in Bi₂Se₃ by over half.", "We haven't compared a gradient at Tl with measurement, so the known error doesn't cover it.", "The gradients are those of the magnetic state, whose order, uneven filling of the orbitals or slight distortion can give a site a gradient or an asymmetry that the structure's symmetry forbids. Where it makes a site's atoms differ, the largest is given. An NQR line leaves out the hyperfine field of that order, which would split it.", "The remaining notes are on the crystal's structure and ground state.", "The ground state's moments on neptunium are the spins alone, without the orbital moments that spin–orbit coupling brings. The real moments on neptunium, and their order, may be quite different, or they may vanish.", "r²SCAN+U can choose the wrong magnetic order, or give one to a crystal that really has none."], "caution": "Some of these results are doubtful; see the notes after them.", "structure": {"cell": {"a": 4.005, "b": 6.617, "c": 8.12}, "sites": [["Tl", "2q", 0, 0, 0.2379], ["Sr", "1f", 0.5, 0.5, 0], ["Np", "1h", 0.5, 0.5, 0.5], ["F", "2m", 0, 0.2789, 0], ["F", "2n", 0, 0.3149, 0.5], ["F", "4v", 0.5, 0.303, 0.2787]], "relaxed_in": "r²SCAN+U (U = 1 eV on Np)", "starting_structure": "a calculated one from the Alexandria database"}, "values": {"sites": {"Tl": {"Vzz_1e21_V_per_m2": 9.34, "asymmetry": 0.99}, "Sr": {"Vzz_1e21_V_per_m2": -5.21, "asymmetry": 0.65, "Vzz_axis": "along a", "isotope": "87Sr", "quadrupole_coupling_size_MHz": 38.4, "highest_NQR_line_MHz": 6.18}, "Np": {"Vzz_1e21_V_per_m2": null}, "F1": {"Vzz_1e21_V_per_m2": 0.92, "asymmetry": 0.96}, "F2": {"Vzz_1e21_V_per_m2": 4.64, "asymmetry": 0.68}, "F3": {"Vzz_1e21_V_per_m2": 4.11, "asymmetry": 0.45}}}, "ground_state": {"method": "r²SCAN+U", "program": "dft", "energy_above_hull_meV_per_atom": 24, "magnetic_order": "ferromagnetic", "kind_of_order_is_decided_in_this_method": false}, "notes_on_the_results": {"notes": ["In 10²¹ V/m², Vzz comes out as −23.2 (asymmetry 0.12) at Np. That isn't given as a value, since the f shell may be partly filled, and this calculation can't be relied on for which of its orbitals are filled.", "Where the asymmetry is near 1, Vzz's sign and axis say little.", "The remaining notes are on the crystal's structure and ground state.", "The magnetic order is undecided, since the lowest states are too close to rank with confidence.", "The gap depends on the order: in r²SCAN+U and on the same k-points, another state, with opposed spins and no net moment, has a gap that is 0.11 eV wider.", "The electrons with a U may settle in several states, and this is the lowest that a search found in this cell."]}, "run_times": {"this_property": ["r²SCAN+U single point with electric field gradients (12 atoms, 224 k-points, spin-polarised): 46 s on 16 vCPUs (Intel Xeon)."]}}